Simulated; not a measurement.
{"step": "CH2CHCHC* → CHCHCHC* + H*", "face": "Ir(211)", "about": "Part of a network of reactions for the thermal atomic layer deposition of Ir on itself. The slab was cut from the crystal at rev-vdW-DF2's lattice (a = 3.859 Å), and is 8.5 Å thick, with its lowest 50% of atoms held. It has (111) terraces three atoms wide, between (100) steps. In rev-vdW-DF2's tests of this slab with Cl, CO and an adatom, a finer k-mesh than the energies' moved an energy of adsorption by up to 0.008 eV (0.4%), a wider cell (where the site was the same) by 0.009 eV (0.5%), and more held layers by 0.02 eV (1.2%), where the percentages are of those energies' mean size.", "method": "Plane-wave PAW DFT in our DFT code. rev-vdW-DF2 made the structures and vibrations, from starts that learned potentials proposed, and r²SCAN+rVV10, optB88-vdW and RPBE are single points on those structures. optB88-vdW is close kin to rev-vdW-DF2, so their agreement shows little, and RPBE has no dispersion, so it binds large fragments too weakly. A star marks what is adsorbed. Each fragment is alone in its cell on a clean face, where a film that grows is crowded and rough. Energies are electronic, with no zero-point energy unless they say so. The slab is Ir72, with its lowest 36 atoms held, in a cell of 1.09 nm² by 25 Å, with a dipole correction. Its k-mesh is 2×2 shifted for structures and 3×3 shifted for energies, which are extrapolated from a Gaussian smearing of 0.2 eV. Each energy had a search for lower electronic states. rev-vdW-DF2's also tested for a magnet, and the other methods have spin only where it found one. Wavenumbers are with the slab held still, so by the reduced mass the stretch of a bond to one of its atoms is too low, by up to about half where that atom is much the lighter. Reactants and products are each at their lowest found, and apart, from runs that aren't among those timed here. Atoms count as bonded within 1.22 times the sum of their covalent radii plus 0.1 Å, and hollows of different stacking aren't told apart.", "search": "The learned potential PET-MAD began 18 scans and 40 guesses with the bonds half made, and refined the lowest, which it also tried at 24 other places. Another learned potential climbed from 32 copies of the lowest tops. DFT tried 2 of the lowest paths, and a lower one may exist. Moves between sites and conformers are taken to be faster than the step. One calculator jumped between all these structures, which is the likely cause of any warning on its trajectory's energy.", "known_errors": ["Against 15 barriers of small molecules on Ru, Rh, Ir and NiAl, derived from measurements (three are those of functionals that match molecular beams, one of them RPBE), the mean absolute error was 0.41 eV (46% of the mean size) in rev-vdW-DF2, 0.50 (55%) in r²SCAN+rVV10, 0.35 (39%) in optB88-vdW and 0.16 (18%) in RPBE. On average rev-vdW-DF2 put the 7 from the gas 0.56 eV (77%) too low, the 5 splittings on the surface 0.29 eV (31%) too low and the 3 recombinations 0.28 eV (22%) too high. In rev-vdW-DF2, 29 differences between them of over 0.2 eV (0.87 on average) were 58% off, and 86% had the right sign. So rev-vdW-DF2 missed our pass mark (0.2 eV and 25%, with differences under 50% off and 85% right in sign). RPBE met it. Trends between faces are barely tested. No measured case had a halogen, a precursor or a large ligand, or was on Mo or a silicide.", "A random 162 steps were searched again on PET-MAD alone, about three times as hard and from another seed. In rev-vdW-DF2 its top was over 0.1 eV lower (about 14% of a typical barrier) in 24, and that much higher in 11. Only 10 of the lower ones were converged saddles that lead to the products, and those were at most 0.5 eV lower.", "As a test of the program alone, VASP made r²SCAN+rVV10 single points on the same structures for 1099 steps of smaller fragments without spin. Its barriers differed from our DFT code's by a mean 0.004 eV (0.6% of their mean size), and by at most 0.03."], "outcome": "The top is a saddle that was converged on DFT's forces, with a negative curvature along its mode. DFT relaxations from its two sides gave the structures before and after it. Those could stop at 0.05 eV/Å, so either may be a shelf and no true minimum.", "top_above_the_reactants_eV": {"rev-vdW-DF2": 0.46, "r²SCAN+rVV10": 0.39, "optB88-vdW": 0.51, "RPBE": 0.5, "range": "0.12 eV, 26% of their mean size (0.12 eV without RPBE)"}, "reaction_energy_eV": {"rev-vdW-DF2": -0.31, "r²SCAN+rVV10": -0.42, "optB88-vdW": -0.27, "RPBE": -0.28, "range": "0.15 eV, 47% of their mean size (0.15 eV without RPBE)", "signs": "agree"}, "rates": {"about": "By transition-state theory, at kT/h over the highest in free energy of the top and the two sides, with no tunnelling, diffusion or count of equivalent paths. Where two fragments meet, a constant is per site, and is to be multiplied by both coverages. The adsorbate's atoms vibrate harmonically on a rigid slab, with imaginary modes and those under 50 cm⁻¹ raised to that, which understates the entropy of what is loosely bound.", "°C": [200, 300, 400], "forward": {"rev-vdW-DF2_zero_point_change_to_the_top_eV": -0.12, "rev-vdW-DF2_prefactor_over_the_top_at_300_°C_per_s": "3.7e+12", "log10_rate_constant_per_s": {"rev-vdW-DF2": [8.9, 9.6, 10.1], "r²SCAN+rVV10": [9.6, 10.1, 10.5], "optB88-vdW": [8.3, 9.1, 9.6], "RPBE": [8.4, 9.2, 9.7], "range": [1.3, 1.0, 0.9], "range_without_RPBE": [1.3, 1.0, 0.9]}}, "backward": {"rev-vdW-DF2_zero_point_change_to_the_top_eV": 0.0, "rev-vdW-DF2_prefactor_over_the_top_at_300_°C_per_s": "7.7e+12", "log10_rate_constant_per_s": {"rev-vdW-DF2": [4.7, 6.2, 7.2], "r²SCAN+rVV10": [4.2, 5.8, 6.8], "optB88-vdW": [4.6, 6.0, 7.1], "RPBE": [4.6, 6.1, 7.1], "range": [0.5, 0.4, 0.4], "range_without_RPBE": [0.5, 0.4, 0.4]}}}, "in_rev-vdW-DF2": {"apart": {"CH2CHCHC*": "C to 3 Ir; C to 1 Ir (×2); C to 2 Ir", "CHCHCHC*": "C to 3 Ir; C to 1 Ir; C to 2 Ir", "H*": "H to 2 Ir"}, "along_the_path": {"before": {"eV_against_the_top_on_the_structures_mesh": -0.04, "parting_C6–H7_Å": 1.21, "bonded": "C to 3 Ir; C to 1 Ir; C to 2 Ir; H to 1 Ir"}, "top": {"eV_against_the_top_on_the_structures_mesh": 0.0, "parting_C6–H7_Å": 1.43, "bonded": "C to 3 Ir; C to 1 Ir; C to 2 Ir; H to 1 Ir"}, "after": {"eV_against_the_top_on_the_structures_mesh": -0.65, "parting_C6–H7_Å": 2.74, "bonded": "C to 3 Ir; C to 1 Ir; C to 2 Ir; H to 2 Ir"}}, "at_the_top": {"bonds_to_the_slab_Å": {"C1–Ir(s)": [2.0, 2.02, 2.11], "C4–Ir(s)": [2.2], "C6–Ir(s)": [2.1, 2.18], "H7–Ir(s)": [1.68]}, "own_bonds_Å": {"C1–C2": 1.43, "C2–H3": 1.1, "C2–C4": 1.43, "C4–H5": 1.09, "C4–C6": 1.44, "C6–H8": 1.09}, "bader_charge_e": -0.45, "bader_charges_e": {"C1": -0.36, "C2": -0.03, "H3": 0.08, "C4": -0.07, "H5": 0.06, "C6": -0.23, "H7": 0.03, "H8": 0.08}, "work_function_eV": {"clean": 5.53, "with_it": 4.8}, "d_band_centre_of_the_bonded_atoms_when_clean_eV": -2.1, "largest_move_of_a_slab_atom_Å": 0.16, "wavenumbers_cm-1": "636i 204 232 286 345 417 474 477 580 611 768 808 887 929 975 1108 1196 1242 1376 1387 1876 3021 3051 3063", "structure_Å": "C1 0.00 0.00 0.18; C2 -0.96 0.11 1.24; H3 -1.11 1.14 1.57; C4 -1.72 -0.86 1.96; H5 -2.30 -0.49 2.81; C6 -1.71 -2.27 1.70; H7 -0.39 -2.80 1.74; H8 -2.27 -2.91 2.38; Ir(s) -1.35 0.54 -1.35; Ir(s) 0.80 -1.25 -1.19; Ir(s) 1.18 1.39 -0.63; Ir(s) -2.85 -1.28 0.12; Ir(s) -0.63 -3.12 0.11"}}, "run_times": ["a search for a fragment's poses with the learned potential PET-MAD (80 atoms): 734 s on 16 vCPUs (Intel Xeon).", "a search for a step's saddles with the learned potential PET-MAD (80 atoms): 1,377 s on 16 vCPUs (Intel Xeon).", "rev-vdW-DF2 search for a saddle and its ends in our DFT code, with the learned potential PET-MAD choosing the steps (80 atoms): 1,252 s on 16 vCPUs (AMD EPYC).", "rev-vdW-DF2 relaxation of a slab in our DFT code (72 atoms): 37 s on 16 vCPUs (AMD EPYC).", "rev-vdW-DF2 single point on a slab in our DFT code, with a search for lower electronic states, 3 runs (72 to 80 atoms): 23 to 391 s each on 16 vCPUs (AMD EPYC).", "r²SCAN+rVV10 single point on a slab in our DFT code, with a search for lower electronic states, 2 runs (72 to 80 atoms): 120 to 512 s each on 16 vCPUs (AMD EPYC, Intel Xeon).", "optB88-vdW single point on a slab in our DFT code, with a search for lower electronic states, 2 runs (72 to 80 atoms): 48 to 66 s each on 16 vCPUs (AMD EPYC).", "RPBE single point on a slab in our DFT code, with a search for lower electronic states, 2 runs (72 to 80 atoms): 37 to 176 s each on 16 vCPUs (AMD EPYC, Intel Xeon).", "searches for saddles and their ends with a learned potential, and not DFT (80 atoms): 18 s on one shared H100.", "rev-vdW-DF2 force constants of an adsorbate by finite differences in our DFT code, 2 runs (80 atoms): 441 to 455 s each on 16 vCPUs (AMD EPYC)."]}